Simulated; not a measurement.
{"molecule": "Ni(MeCp)", "what": "The cross section and rate for the ionisation of (methylcyclopentadienyl)nickel by electrons, with its polarisability, in the gas", "formula": "C6H7Ni", "ligands": {"MeCp": "methylcyclopentadienyl"}, "about": "Each species is calculated as one molecule in vacuum, in its lowest form found. Molecules are chosen to fill series, and some have never been made.", "series": ["The ions of M(MeCp), in the gas", "The ions of NiX, in the gas"], "method": {"structure": "The lowest form found of the neutral, a doublet, from starts that the learned potential OrbMol-v2 proposed. It was relaxed in ωB97X-D3(BJ), in PySCF.", "cross_section": "The binary-encounter-Bethe (BEB) model of Kim and Rudd (Phys. Rev. A 50, 3954), a formula with no fitted constant, on the binding and kinetic energies of Hartree–Fock orbitals from PySCF 2.15.1. Those are in def2-TZVP. The level with the largest share (66%) of the orbital that ωB97X-D3(BJ)'s ion lacks is moved to ωB97M-V's vertical ionisation energy, as is any that lies above that, and the others keep Hartree–Fock's energies, which are often too deep. The rates depend strongly on those levels, so they're rougher than the peak. It's the total over all the ions that a collision gives, but leaves out excitation followed by autoionisation. Orbitals of like energies are listed together. Atoms beyond Ne have that basis uncontracted, and SBKJC core potentials, after Huo and Kim (Chem. Phys. Lett. 319, 576). Ionisation from those cores is left out.", "on_G₀W₀'s_levels": "The same sum, on ωB97X-D3(BJ)'s orbitals in that basis, with their binding energies from PySCF's G₀W₀ (density-fitted, by analytic continuation), and with no level moved. Each estimates a band of the photoelectron spectrum, without spin–orbit coupling, though beyond about 20 eV a real band often breaks up into satellites. Levels that DFT puts deeper than 40 eV only keep DFT's energies, and are marked so. A level's make-up is Löwdin's, in the free atoms' orbitals. Each spin has levels of its own, which only roughly stand for the ion's multiplets.", "dipole_and_polarisability": "ωB97M-V without its VV10 term, in PySCF, with all electrons in x2c-TZVPPall and diffuse functions. The polarisability is the electronic part alone, from the dipole in small static fields."}, "checks_against_measurements": ["On 1 measured peak cross section of a transition metal's compound, BEB on Hartree–Fock's levels is off by 0.30 Å² (2.0%), but that is too few to judge. BEB on G₀W₀'s levels is off by 9.7%.", "The rates, and the cross sections away from the peak, aren't checked.", "On 23 measured first photoelectron bands of transition metals' compounds (mostly closed shells), G₀W₀ is off by a mean of 0.25 eV (2.6%) and at most 0.7 eV, which passes the limit of 5% that was set beforehand. Their deeper levels aren't checked.", "On 16 measured polarisabilities (of hydrides, halides, three metallocenes and OsO4), ωB97M-V is off by a mean of 0.31 Å³ (3.6%), which passes the limit of 6% that was set beforehand, as do its trends. It had no case like this one, so this counts as unchecked."], "vertical_ionisation_energy_eV": {"ωB97M-V": 6.68, "PBE0-D3(BJ)": 6.51, "r²SCAN-D4": 6.35, "B2GP-PLYP-D3(BJ)": 7.16, "CCSD(T)": 6.7}, "Hartree–Fock_orbitals_[binding_eV,kinetic_eV,electrons]": [[7.3, 59.7, 1, "moved to the ionisation energy"], [7.4, 40.4, 1], [7.5, 48.7, 1], [8.1, 32.0, 1], [10.6, 211.5, 1], [11.2, 211.5, 1], [11.7, 176.6, 1], [12.3, 211.7, 1], [12.5, 171.1, 1], [12.7, 185.0, 2], [13.0, 41.2, 1], [13.1, 123.1, 1], [13.2, 87.6, 1], [13.5, 39.7, 1], [13.5, 74.9, 2], [13.6, 53.1, 1], [13.9, 101.8, 1], [14.1, 37.4, 1], [14.7, 46.7, 1], [14.9, 68.6, 1], [15.2, 28.1, 2], [15.3, 58.8, 1], [15.4, 24.8, 1], [15.8, 151.4, 1], [18.0, 35.9, 2], [19.1, 34.3, 2], [19.6, 35.6, 2], [23.9, 39.8, 2], [25.5, 41.6, 2], [27.1, 37.7, 2], [31.3, 38.0, 2], [82.8, 124.7, 3], [84.9, 125.4, 1], [87.2, 125.8, 2], [128.8, 65.7, 1], [131.9, 66.1, 1], [305.1, 435.9, 12]], "BEB_cross_section_Å²": {"8 eV": 0.253, "10 eV": 1.11, "12 eV": 1.92, "15 eV": 3.37, "20 eV": 6.47, "30 eV": 11.2, "50 eV": 15.5, "70 eV": 16.7, "100 eV": 16.6, "200 eV": 13.9, "500 eV": 8.63, "1000 eV": 5.39}, "its_peak": {"eV": 81, "Å²": 16.8}, "BEB_rate_coefficient_for_Maxwellian_electrons_m³_per_s": {"kT = 2 eV": {"value": 1.2e-15, "with_the_methods'_highest_and_lowest_ionisation_energies": [1.1e-15, 1.3e-15]}, "kT = 3 eV": {"value": 6e-15, "with_the_methods'_highest_and_lowest_ionisation_energies": [5.6e-15, 6.3e-15]}, "kT = 5 eV": {"value": 2.8e-14, "with_the_methods'_highest_and_lowest_ionisation_energies": [2.7e-14, 2.9e-14]}, "kT = 10 eV": {"value": 1.2e-13, "with_the_methods'_highest_and_lowest_ionisation_energies": [1.2e-13, 1.2e-13]}}, "on_G₀W₀'s_levels": {"G₀W₀_levels_[binding_eV,kinetic_eV,electrons,make-up]": [[6.6, 119.0, 1, "57% C 2p, 40% Ni 3d"], [7.0, 99.0, 1, "68% C 2p, 29% Ni 3d"], [7.3, 64.7, 1, "81% C 2p"], [7.5, 213.1, 1, "94% Ni 3d"], [7.8, 216.1, 1, "95% Ni 3d"], [8.3, 47.5, 1, "82% C 2p"], [8.4, 221.5, 1, "96% Ni 3d"], [8.6, 221.3, 1, "95% Ni 3d"], [8.8, 221.4, 1, "95% Ni 3d"], [9.1, 128.0, 1, "52% Ni 3d, 45% C 2p"], [9.3, 223.5, 1, "95% Ni 3d"], [9.5, 151.7, 1, "62% Ni 3d, 35% C 2p"], [10.4, 173.9, 1, "67% Ni 3d, 26% C 2p"], [12.1, 38.0, 2, "72% C 2p, 25% H 1s"], [12.4, 40.6, 2, "86% C 2p"], [12.6, 29.2, 2, "78% C 2p"], [13.0, 37.2, 1, "75% C 2p, 22% H 1s"], [13.0, 63.1, 1, "65% C 2p"], [13.4, 41.5, 2, "66% C 2p, 26% H 1s"], [14.3, 25.5, 2, "74% C 2p"], [14.3, 28.6, 2, "60% C 2p, 34% H 1s"], [16.3, 34.5, 2, "61% C 2p, 21% H 1s"], [17.2, 33.3, 2, "52% C 2p, 25% H 1s"], [17.6, 36.0, 2, "51% C 2p, 24% C 2s"], [20.9, 40.6, 2, "46% C 2s, 30% C 2p"], [21.9, 42.2, 2, "55% C 2s, 30% C 2p"], [23.5, 38.4, 2, "57% C 2s, 23% C 2p"], [26.4, 38.6, 2, "65% C 2s, 24% C 2p"], [71.8, 124.8, 4, "100% Ni 3p", "DFT's"], [73.7, 125.4, 2, "100% Ni 3p", "DFT's"], [113.3, 65.8, 2, "99% Ni 3s", "DFT's"], [279.2, 435.5, 12, "99% C 1s", "DFT's"]], "BEB_cross_section_Å²": {"8 eV": 0.217, "10 eV": 1.01, "12 eV": 1.95, "15 eV": 4.03, "20 eV": 7.97, "30 eV": 13.7, "50 eV": 18.6, "70 eV": 19.8, "100 eV": 19.6, "200 eV": 16.4, "500 eV": 10.2, "1000 eV": 6.38}, "its_peak": {"eV": 80, "Å²": 19.9}, "BEB_rate_coefficient_for_Maxwellian_electrons_m³_per_s": {"kT = 2 eV": 1.2e-15, "kT = 3 eV": 6.5e-15, "kT = 5 eV": 3.3e-14, "kT = 10 eV": 1.5e-13}, "agreement": "Its first level, at 6.62 eV, is within 1% of ωB97M-V's vertical ionisation energy without its spin–orbit shift. Its peak is 19% above that on Hartree–Fock's levels, and its rate at kT = 3 eV is 10% above theirs."}, "in_ωB97M-V": {"dipole_moment_D": 2.3, "mean_polarisability_Å³": 13.5}, "atoms_in_ωB97X-D3(BJ)_Å": "Ni 0.000 0.000 0.000; C -0.889 -0.446 -1.916; C 0.216 0.455 -2.079; C 0.162 1.806 -2.742; C 1.402 -0.215 -1.629; C 1.022 -1.499 -1.139; C -0.396 -1.642 -1.318; H -1.918 -0.250 -2.221; H 0.949 2.473 -2.357; H -0.810 2.296 -2.577; H 0.308 1.718 -3.832; H 2.414 0.187 -1.677; H 1.693 -2.259 -0.738; H -0.982 -2.529 -1.074", "run_times": ["ωB97X-D3(BJ) relaxations of a neutral species, with its vibrations, and its single points in four functionals and with spin–orbit coupling, and its ions at that structure, its Hartree–Fock orbitals and its dipole in small fields, in PySCF (14 atoms): 1,787 s on 8 vCPUs (AMD EPYC).", "ωB97X-D3(BJ) single points of a neutral and its cation, with the neutral's Hartree–Fock orbitals and G0W0 levels, in PySCF (14 atoms): 305 s on 4 vCPUs (Intel Xeon)."]}